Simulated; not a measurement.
{"formula": "Fe3NiN", "space_group": "Pm-3m", "property": "relaxed structure and formation energy", "method": {"name": "r²SCAN", "program": "dft", "known_error": "On magnetic metals in our tests, it missed measured formation enthalpies by 0.08 eV per atom and volumes by 2% on average."}, "notes": ["A learned potential took the relaxation's first steps, and DFT finished it. No distortion of lower symmetry was looked for, except any that an order of spins or orbitals brings, so the crystal may be unstable against one.", "The hull is built from a list of measured and predicted phases of these elements, in the same method. Most of those were relaxed by a learned potential and then loosely by DFT, which in a few left the potential's cell as it was.", "In our tests the cohesive energies of 22 transition metals missed by 0.4 eV per atom on average, and a compound carries its elements' errors in proportion.", "The states at the Fermi level are averaged over about 0.1 eV.", "The relaxed crystal is itself among the listed phases, one from the Materials Project.", "r²SCAN can give a metal moments that are too large, or that the real one lacks, and can choose the wrong order."], "caution": "Some of these results are doubtful; see the notes after them.", "structure": {"cell": {"a": 3.766}, "sites": [["Fe", "3c", 0, 0.5, 0.5], ["Ni", "1a", 0, 0, 0], ["N", "1b", 0.5, 0.5, 0.5]], "relaxed_in": "r²SCAN", "before_relaxation": {"source": "a calculated one from the Materials Project", "space_group": "Pm-3m", "cell": {"a": 3.774}, "sites": [["Fe", "3c", 0, 0.5, 0.5], ["Ni", "1a", 0, 0, 0], ["N", "1b", 0.5, 0.5, 0.5]]}}, "values": {"formation_energy_eV_per_atom": -0.052, "energy_above_hull_meV_per_atom": 57, "cohesive_energy_eV_per_atom": 4.74, "band_gap_eV": 0.0, "states_at_fermi_level_per_eV_per_atom": 0.73, "unenhanced_sommerfeld_coefficient_mJ_per_K2_per_mol_of_atoms": 1.71, "density_g_per_cm3": 7.47, "volume_Å3_per_atom": 10.68, "magnetic_order": "ferromagnetic", "kind_of_order_is_decided_in_this_method": true, "net_moment_μB_per_formula_unit": 8.87, "dimensions_of_bonding": 3, "is_polar": false, "nearest_neighbours_Å": {"Fe–N": 1.88, "Fe–Ni": 2.66}, "neighbours": {"Fe": "2 N at 1.88 Å (180° apart), 8 Fe at 2.66 Å and 4 Ni at 2.66 Å", "Ni": "12 Fe at 2.66 Å [cuboctahedron]", "N": "6 Fe at 1.88 Å [NFe₆ octahedron]"}, "shortest_distances_of_other_pairs_Å": {"Ni–Ni": 3.77}, "lowest_mixture_of_other_formulas": [{"formula": "FeNi", "space_group": "P4/mmm", "share_of_atoms": 0.4, "formation_energy_eV_per_atom": -0.105, "structure_is_from": "the Materials Project"}, {"formula": "FeN", "space_group": "F-43m", "share_of_atoms": 0.343, "formation_energy_eV_per_atom": -0.15, "structure_is_from": "the Materials Project"}, {"formula": "Fe8N", "space_group": "I4/mmm", "share_of_atoms": 0.257, "formation_energy_eV_per_atom": -0.06, "structure_is_from": "the Materials Project"}], "energy_above_that_mixture_meV_per_atom": 57}, "measured": ["Measured: saturation moment per atom 1.44 μB.", "Measured: saturation moment per atom 1.43 μB (powder)."], "notes_on_the_results": {"notes": ["The formation energy is relative to ferromagnetic bcc Fe, ferromagnetic fcc Ni and N₂ molecules.", "Learned potentials relaxed some other structures of this formula and put them higher, and DFT didn't calculate them, so one may still be lower."]}, "run_times": {"relaxation_and_ground_state": ["r²SCAN single point, 12 runs: from 4 s (5 atoms, 256 k-points, spin-polarised) to 83 s (10 atoms, 784 k-points, spin-polarised) on 4 vCPUs (AMD EPYC), summing to 4.9 min.", "r²SCAN single point, 2 runs (20 atoms, spin-polarised): 14 s (256 k-points, light settings) and 20 s (500 k-points) on 16 vCPUs (AMD EPYC).", "r²SCAN relaxation, 2 runs (5 atoms, 686 k-points, spin-polarised): 22 s (7 steps) and 48 s (5 steps) on 4 vCPUs (AMD EPYC).", "r²SCAN relaxation, 2 runs (spin-polarised): 1.9 min (10 atoms, 384 k-points, 10 steps) and 2.1 min (20 atoms, 196 k-points, 8 steps) on 16 vCPUs (AMD EPYC).", "r²SCAN single point with band energies (5 atoms, 13×13×13 k-mesh, bands at 146 k-points, spin-polarised): 23 s on 4 vCPUs (AMD EPYC).", "Together these used 99 vCPU-minutes."]}}